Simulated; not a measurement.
{"property": "XPS core-level shifts at a defect", "host": "SiGe, ordered as zinc blende (the real alloy is random)", "formula": "SiGe", "space_group": "F-43m", "defect": "S on a site of Si", "symbol": "S_Si(+2)", "charge": 2, "series": ["Core-level shifts of S in SiGe, ordered as zinc blende (the real alloy is random)", "Core-level shifts of the host's atoms around a guest on a site of Si in SiGe, ordered as zinc blende (the real alloy is random)"], "method": "Every value is calculated by DFT, and not measured, in the plane-wave PAW program VASP 6.6.1. The cell has 216 sites, on a lattice from r²SCAN in our DFT code, with one mean-value k-point, a cutoff of 410 eV, a finer grid for the density than usual and the PAW files Ge_GW, S_GW and Si_GW. The Ge that gets a hole has Ge_d_GW instead, whose d shell is in the valence, both with the hole and without, but not in the relaxation or the table of atoms. The start is the lowest state of this charge in an earlier search of many sites, shapes and spins, in r²SCAN and HSE06. Its relaxation is in the meta-GGA r²SCAN, as a closed shell. That state's bonds, charges and core levels are used to choose at most three atoms, within 5.5 Å of the defect. On that structure, r²SCAN, the screened hybrid HSE06 and the GGA PBEsol give each one's binding energy as the difference of two total energies (ΔSCF), without and with a whole core hole. Its electron leaves the cell, the valence electrons relax, and the atoms and the other core electrons are held. The hole has no spin, and there is no spin–orbit coupling. Such an energy holds a constant of the PAW file, so only its shift is given, from a reference in the same supercell. Our own code aligns each cell with the perfect one by its far atoms' core levels, and takes out the potential of a charged defect's images, as Kumagai and Oba's point charges (Phys. Rev. B 89, 195205) in the crystal's calculated static permittivity. Bader charges are from critic2, with the smooth valence density summed in the whole density's basins, so they can differ from all-electron ones. The warm-ups start from neutral atoms' density, which in a charged cell draws a harmless warning from VASP's mixer (BRMIX).", "definitions": "A positive shift is to a higher binding energy. It's that between two peaks of one sample, with one Fermi level, in the limit of few defects. A defect that moves the Fermi level also moves all the peaks together, which isn't counted. A charged defect's own potential is counted, with no screening by free carriers or by a nearby defect of the other sign. The initial-state part is from the Kohn–Sham core level in the ground state, and the screening part is the rest, which is negative where the electrons screen the hole better than at the reference. The final state is the one that an SCF with a closed shell reached, and there are no satellites, widths or intensities. Few atoms lie beside a dilute defect, so a shift doesn't show that its peak could be seen. A small v is a vacancy.", "lab_check": "This method missed its lab check, whose mark was a mean miss of 25%. On 36 shifts of a host's atom with one or two known bonds changed, r²SCAN's mean miss was 0.63 eV, or 56% of the measured shifts' mean size (59% in HSE06 and 52% in PBEsol). Of the 34 that were measured at 0.3 eV or more, it gave 33 the right sign and 1 almost no shift, but it gave the smaller shift of Si–H in silicon the wrong sign. All are lines of O, C, Si, Ge or As, so no metal's line was checked, and none was measured at a lone defect in a bulk crystal. They are of the same bond at a surface, at an interface or in a film, where its strain, screening and charge differ. Our shift was too large in 13 of the 14 where our defect was charged (mostly O–H), and too small in 15 of the 22 where it was neutral. On 6 shifts between two forms of a guest, mostly in heavily doped or implanted samples, r²SCAN's mean miss was 2.55 eV (89%), with every sign right. Most of that miss is from two shifts in SiO₂ between forms of opposite charge, which it made about 2.5 times too large.", "known_error": "In our tests in r²SCAN, a cell about twice as large moved 35 shifts at 16 charged defects by a mean 0.02 eV (1.5% of their mean size) and at most 0.08, and 12 shifts at 6 neutral ones by a mean 0.04 eV (6%) and at most 0.15, at a deep defect in silicon. A cutoff of 600 eV with harder PAW files for the light elements moved 20 shifts by a mean 0.01 eV (0.7%). Like atoms' core levels in the perfect cells differ by up to 0.04 eV, and mostly by under 0.01, so a shift of under 0.1 eV means little. Searching 47 defects again, with three times the random moves, found a state that was over 0.1 eV lower at 5 of their 154 stable charges (3%), all in oxides.", "notes": ["With one k-point, atoms that should be alike beside a deep defect in silicon can differ in their places and shifts, and the most shifted of them is the one given. This host's narrow gap probably gives it the same error.", "In our tests on a few gas molecules, the frozen core of this PAW file for S made S 2p shifts about 6% larger than all-electron ΔSCF's in PySCF.", "In our tests on a few gas molecules, the frozen core of this PAW file for Si made Si 2p shifts about 10% larger than all-electron ΔSCF's in PySCF with bonds to F or Cl, and about 20% with bonds to O."], "lines": [{"line": "S 2p", "atom": "S1", "which": "the defect's own S", "neighbours_in_r²SCAN": "4 Ge at 2.50 to 2.52 Å", "against": "the line of S_Si(0) in the same crystal", "note": "With the hole the lowest empty level lies only 0.12 eV in r²SCAN above the highest filled one, at this k-point. So some charge may have fallen towards that hole, or another final state may lie close by, and this shift is less sure. With the hole in the reference the far atoms feel only part of the charge that they do of a hole in the perfect crystal (75% in HSE06). So some charge may have fallen towards that hole, or another final state may lie close by, and this shift is less sure.", "shift_eV": {"r²SCAN": 1.28, "HSE06": 1.33}, "no_value": {"PBEsol": "With the core hole, a level was partly filled."}, "agreement_between_methods": "The two methods agree on the sign. They span 0.05 eV, or 4% of their mean size.", "parts_in_r²SCAN_eV": {"initial_state": 1.27, "screening": 0.01}, "alignment_and_images_included_in_r²SCAN_eV": 0.36, "reference_sites_in_r²SCAN": [{"neighbours": "4 Ge at 2.48 to 2.55 Å"}]}, {"line": "Ge 2p", "atom": "Ge4", "which": "the Ge whose bonds the defect changes most, or one of several such, which is on or near a site of its own, 2.5 Å from the nearest part of the defect", "neighbours_in_r²SCAN": "3 Si at 2.41 Å and 1 S at 2.51 Å", "against": "the line of Ge in the perfect crystal", "note": "With the hole the lowest empty level lies only 0.07 eV in r²SCAN above the highest filled one, at this k-point, and the far atoms feel only part of the charge that they do of a hole in the perfect crystal (61% in r²SCAN). So some charge may have fallen towards that hole, or another final state may lie close by, and this shift is less sure.", "shift_eV": {"r²SCAN": 1.15, "HSE06": 1.31}, "no_value": {"PBEsol": "With the core hole, the far atoms feel about half of the usual charge or less, by a rough test of ours. So unless a filled defect level is only polarised, the valence band may have given the defect much of an electron, leaving a hole spread over the cell, whose energy this cell can't give."}, "agreement_between_methods": "The two methods agree on the sign. They span 0.16 eV, or 13% of their mean size.", "parts_in_r²SCAN_eV": {"initial_state": 1.23, "screening": -0.08}, "alignment_and_images_included_in_r²SCAN_eV": 0.36, "reference_sites_in_r²SCAN": [{"neighbours": "4 Si at 2.40 Å", "Bader_charge_e": -0.35}]}, {"line": "Si 2p", "atom": "Si17", "which": "of the Si at and around the defect, the one with the largest initial-state shift, which is on or near a site of its own, 4.0 Å from the nearest part of the defect", "neighbours_in_r²SCAN": "4 Ge at 2.39 to 2.42 Å", "against": "the line of Si in the perfect crystal", "shift_eV": {"r²SCAN": 0.55, "HSE06": 0.56, "PBEsol": 0.51}, "agreement_between_methods": "The three methods agree on the sign. They span 0.05 eV, or 9% of their mean size.", "parts_in_r²SCAN_eV": {"initial_state": 0.55, "screening": 0.0}, "alignment_and_images_included_in_r²SCAN_eV": 0.36, "reference_sites_in_r²SCAN": [{"neighbours": "4 Ge at 2.40 Å", "Bader_charge_e": 0.35}]}], "structure_in_r²SCAN": {"shape": "One S lies on a 4-fold site of Si, with 4 Ge at 2.50 to 2.52 Å.", "largest_force_eV_per_Å": 0.03, "triplet_above_the_closed_shell_at_this_structure_and_k_point_eV": 0.59, "references": {"S_Si(0)": "One S lies on a 4-fold site of Si, with 4 Ge at 2.48 to 2.55 Å."}, "primitive_cell_Å": ["2.7734 -2.7734 0.0000", "-2.7734 0.0000 -2.7734", "2.7734 2.7734 0.0000"], "supercell_matrix": [[3, 6, 3], [3, 0, 3], [3, 0, -3]], "nearest_image_Å": 16.6}, "run_times": ["r²SCAN relaxation in VASP, with core levels and a triplet's single point, 2 runs (216 atoms): 1,225 to 2,945 s each on 16 vCPUs (AMD EPYC).", "r²SCAN relaxation of the perfect cell in VASP, with core levels (216 atoms): 697 s on 16 vCPUs (AMD EPYC).", "r²SCAN single point in VASP, and its Bader charges in critic2, 3 runs (216 atoms): 859 to 2,334 s each on 16 vCPUs (AMD EPYC).", "r²SCAN single points without a core hole and with each, in VASP, from a semilocal warm-up, 5 runs (216 atoms): 797 to 2,551 s each on 16 vCPUs (AMD EPYC, Intel Xeon).", "HSE06 single point without a core hole, in VASP, from a semilocal warm-up, 5 runs (216 atoms): 1,631 to 3,243 s each on 16 vCPUs (AMD EPYC, Intel Xeon).", "HSE06 single point with a core hole, in VASP, from a semilocal warm-up, 6 runs (216 atoms): 1,538 to 4,210 s each on 16 vCPUs (AMD EPYC, Intel Xeon).", "PBEsol single points without a core hole and with each, in VASP, from a semilocal warm-up, 5 runs (216 atoms): 280 to 876 s each on 16 vCPUs (AMD EPYC, Intel Xeon).", "PBEsol single point without a core hole, in VASP, from a semilocal warm-up (216 atoms): 227 s on 16 vCPUs (Intel Xeon)."]}